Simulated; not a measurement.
{"formula": "BaWN3", "space_group": "C2/m", "property": "Seebeck coefficient against doping and temperature", "of": {"carriers": "holes"}, "method": {"name": "Boltzmann equation at a constant relaxation time, on HSE06's bands with spin–orbit coupling, as our own script fitted them to its levels and r²SCAN's", "program": "The DFT code and BoltzTraP2 26.3.1", "known_error": "In our only tests with gaps over 1 eV in r²SCAN, on three oxides and TiCoSb, whose gaps reach 2.2 eV, it fell short of all 14 measured coefficients, typically by a third."}, "notes": ["BoltzTraP2 interpolated the bands from 295 k-points that symmetry leaves distinct, and misses further points near the edges by about 1 meV.", "Each mass is that of one parabolic band with as many holes and the same conductivity or Seebeck coefficient.", "The values without an axis are for grains of all orientations side by side. In so low a symmetry the axes are the conductivity's principal ones, which are found anew at each doping and temperature.", "While one sign of carrier conducts, the coefficient depends on how the relaxation time changes with energy, and not on its length. The second set of values has scattering in proportion to the density of states, which in doped crystals missed measurements by more, nearly always falling short, and sometimes had the wrong sign.", "Doping only moves the Fermi level in the static crystal's bands, which is crude at 10²¹ per cm³. Phonon drag and polarons are left out, and whether the crystal can be so doped or so heated isn't calculated.", "The remaining notes are on the crystal's structure and ground state.", "The gap in r²SCAN is typically 20 to 30% too narrow, by our tests."], "caution": "Some of these results are doubtful; see the notes after them.", "values": {"net_doping_per_cm3": [1e+18, 1e+19, 1e+20, 1e+21], "seebeck_coefficient_microvolt_per_K": {"300 K": [695, 497, 307, 150], "600 K": [791, 593, 396, 203], "900 K": [823, 624, 426, 228]}, "seebeck_coefficient_with_scattering_by_density_of_states_microvolt_per_K": {"300 K": [581, 384, 196, 77], "600 K": [720, 522, 328, 160], "900 K": [795, 597, 400, 217]}, "seebeck_coefficient_by_axis_microvolt_per_K": {"best conducting": {"300 K": [684, 487, 296, 131], "600 K": [770, 572, 374, 180], "900 K": [803, 604, 406, 208]}, "second": {"300 K": [695, 498, 310, 172], "600 K": [822, 624, 426, 236], "900 K": [854, 655, 457, 258]}, "third": {"300 K": [723, 525, 337, 169], "600 K": [801, 603, 404, 206], "900 K": [821, 622, 424, 222]}}, "conductivity_over_relaxation_time_1e18_per_ohm_m_s": {"300 K": [0.013, 0.13, 1.3, 11], "600 K": [0.01, 0.1, 1.0, 9.4], "900 K": [0.0084, 0.084, 0.83, 7.9]}, "conductivity_over_relaxation_time_by_axis_1e18_per_ohm_m_s": {"best conducting": {"300 K": [0.022, 0.22, 2.1, 18], "600 K": [0.015, 0.15, 1.5, 13], "900 K": [0.011, 0.11, 1.1, 10]}, "second": {"300 K": [0.009, 0.09, 0.87, 8.2], "600 K": [0.0081, 0.081, 0.81, 8.0], "900 K": [0.0078, 0.078, 0.78, 7.8]}, "third": {"300 K": [0.0078, 0.078, 0.78, 7.7], "600 K": [0.0072, 0.072, 0.72, 7.0], "900 K": [0.0061, 0.061, 0.61, 5.8]}}, "fermi_level_below_the_valence_band_top_eV": {"300 K": [-0.13, -0.07, -0.01, 0.07], "600 K": [-0.34, -0.23, -0.11, 0.03], "900 K": [-0.57, -0.39, -0.22, -0.02]}, "conductivity_mass_in_electron_masses": {"300 K": [2.2, 2.2, 2.2, 2.5], "600 K": [2.8, 2.8, 2.8, 3.0], "900 K": [3.4, 3.4, 3.4, 3.6]}, "seebeck_mass_in_electron_masses": {"300 K": [4.8, 4.8, 5.0, 6.1], "600 K": [5.0, 5.0, 5.0, 4.9], "900 K": [4.3, 4.3, 4.3, 4.1]}, "highest_power_factor_over_relaxation_time_1e10_W_per_m_K2_s": {"300 K": 25, "600 K": 39, "900 K": 41}, "doping_at_that_power_factor_per_cm3": {"300 K": 1e+21, "600 K": 1e+21, "900 K": 1e+21}, "seebeck_coefficient_at_that_power_factor_microvolt_per_K": {"300 K": 150, "600 K": 203, "900 K": 228}, "gap_of_these_bands_eV": 2.02}, "structure": {"cell": {"a": 13.848, "b": 3.894, "c": 6.499, "beta": 105.52}, "sites": [["Ba", "4i", 0.1025, 0, 0.312], ["W", "4i", 0.3396, 0, 0.1194], ["N", "4i", 0.1903, 0, 0.9794], ["N", "4i", 0.3573, 0, 0.4014], ["N", "4i", 0.4656, 0, 0.0536]], "relaxed_in": "r²SCAN", "starting_structure": "a calculated one from the Materials Project"}, "ground_state": {"method": "r²SCAN", "program": "dft", "energy_above_hull_meV_per_atom": 46, "magnetic_order": "none"}, "notes_on_the_results": {"notes": ["The bands are r²SCAN's, corrected by a fit to HSE06's own levels at 47 k-points. Near the edges the fit misses a point that is left out of it by about 3 meV, on average.", "The bands have a gap of 2.02 eV, against a gap of 1.39 eV in r²SCAN with spin–orbit coupling.", "Within 0.3 eV of their top, the valence bands have maxima at a point near k = (0.54, 0, −0.18) (2 valleys), at the zone-boundary point k = (0.5, 0.5, −0.5) (2 valleys, 0.08 eV lower) and at a point near k = (0.01, 0.51, 0) (2 valleys, 0.18 eV lower). Here k is in the reciprocal axes of the conventional cell. Valleys with a barrier of under 15 meV between them count as one.", "The highest power factor is sought among the dopings of 10¹⁷ to 10²¹ per cm³ that give the coefficient the carriers' own sign, and leave the Fermi level within 0.5 eV of the gap. At 300, 600 and 900 K it is still rising at one of those limits.", "The remaining notes are on the crystal's structure and ground state.", "Another structure of this formula, one from the Materials Project in space group P2_1/c, lies 9 meV per atom below the crystal."]}, "run_times": {"this_property": ["r²SCAN+SOC single point with band energies, 5 runs (10 atoms, 72 k-points): from 10 s (bands at 64 k-points) to 20 s (bands at 107 k-points) on 16 vCPUs, summing to 69 s.", "Gaussian-process model of a hybrid's correction to the bands, 3 runs: 1 s each on 4 vCPUs (Intel Xeon), summing to 3 s.", "HSE06+SOC single point with band energies, 2 runs (10 atoms, 36 k-points, light settings): 87 s (bands at 19 k-points) and 3.1 min (bands at 15 k-points) on 16 vCPUs (Intel Xeon).", "BoltzTraP2, band interpolation and Boltzmann transport (10 atoms, 5 bands, 295 irreducible k-points): 3 s on 4 vCPUs (Intel Xeon).", "BoltzTraP2, band interpolation and search for valleys (10 atoms, 5 bands, 295 irreducible k-points): 2 s on 4 vCPUs (Intel Xeon).", "Together these used 93 vCPU-minutes."]}}